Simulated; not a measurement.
{"material": "amorphous SiO₂/largely crystalline HfO₂ with an oxide layer of 75% Sc and 25% C", "family": "dipole layers between amorphous silica and largely crystalline hafnia", "design": {"dopant": "Sc", "codopant": "C", "share": 25}, "added_cations_1e14_per_cm2": {"C": 1.81, "Sc": 5.44}, "method": "Learned potentials made this structure. NEP89 quenched the two films, and PET-MAD relaxed them, and then, with every mass set to 25 u, melted the middle of the stack at 5000 K, held it at 3200 K for 4.5 ps, cooled it to 1400 K in 9 ps and then to 100 K, and relaxed it. r²SCAN at 500 eV (PAW, Γ point, dipole correction) then relaxed it for up to 12 steps, towards 0.12 eV/Å. Atoms tagged 0 stayed where the potentials put them, and those tagged 2 moved as one body. The undoped stacks' and crystalline oxides' values were calculated beforehand in the DFT code, with the same PAW files. A threshold shift is the vacuum step of a blank, which is the same stack with a layer of HfO₂, less this stack's. In trials with C alone, no chain of bonds joined the silica to the hafnia in 12 of 16 cells. The shift of such a cell is that of two separate faces with the oxide between them, and not of a bonded gate stack. About half of the carbon was free CO₂.", "check_against_measurements": "This method missed its check: for six elements, differences between mean shifts were 0.32 V off, where 0.25 was allowed and predicting no change gives 0.44. That supports a large change's direction, and not its size. The other quantities are unchecked. No measured shift was compared for C. Measured with Sc alone, in other stacks: −0.05 V for a whole film of its oxide, with fixed charge taken out (Adachi et al., ECS Transactions 11(4), 157, 2007).", "limits": "There is no silicon channel, gate metal or fixed charge, and the layer was put at the interface by hand. The potentials have no explicit long-range electrostatics. PET-MAD's energies favour large dipoles more than r²SCAN's do, so it probably exaggerates differences between layers. The slab's free faces can set its gap. The melt's height is fixed by an assumed volume for each oxide, which the added thickness mostly repeats.", "note": "This is one small glass. Its step scatters from glass to glass by 0.6 to 1.2 V, depending on the layer, so only the mean of many is a prediction. A state's shares are as the DFT code divides it among the atoms, and another division would give other shares.", "zero_of_the_shifts": "The blank only adds HfO₂ to HfO₂, which should shift nothing, yet its vacuum step lies 0.26 ± 0.05 V from that of the stack with no layer, for an unknown cause. So the zero of these shifts is unsure by about that much, and those from the blank were mostly more negative than the measured ones. This layer's mean shift is negative from the blank and positive from the stack with no layer, so the calculation doesn't show which way it moves a threshold.", "threshold_shift_of_all_cells_V": {"mean": -0.112, "standard_error": 0.085, "cells": 128, "mean_from_the_stack_with_no_layer": 0.152}, "r2SCAN": {"vacuum_step_hafnia_less_silica_eV": -0.843, "slab_gap_eV": 3.996, "highest_filled_state_shares": {"O": 0.95, "Si": 0.0, "Hf": 0.03, "Sc": 0.02, "C": 0.0}, "lowest_empty_state_shares": {"O": 0.34, "Si": 0.02, "Hf": 0.17, "Sc": 0.47, "C": 0.0}, "threshold_shift_V": -0.447, "largest_force_left_eV_per_angstrom": 0.179, "dopants": {"C": {"effective_coordination_number": 2.0, "oxygen_bond_angstrom": 1.161, "share_of_its_oxygens_on_Si": 0.0, "share_of_its_oxygens_on_Hf": 0.0}, "Sc": {"effective_coordination_number": 4.6, "oxygen_bond_angstrom": 2.049, "share_of_its_oxygens_on_Si": 0.3, "share_of_its_oxygens_on_Hf": 0.65}}, "Si_O_Si_bridges": 45, "oxygens_on_one_Si": 6, "O_O_bonds": 0}, "structure_from_the_learned_potentials": {"cell_angstrom": [10.5, 10.5, 29.0], "elements": "O Si O Si O O O Si Si Si Si O O O O O O O Si O O O O O O O O Si Si O O O Si Si Si Si O O O O O Si O Si Si O O Si O O O Si Si Si O O Si O O O O O O O O O O Si Si O O Si O O O Hf Hf O O O O Hf Hf O O Hf O O O Hf Hf O Hf O O O O O O Hf Hf Hf O Hf Hf O O O O O O O O O Hf Hf Hf O O O O Hf Hf O O O Hf O O Hf O Hf Hf O Hf O O O O Hf O O O O O O O O O Sc O O O O O Sc Sc O O C Sc Sc C O Sc", "tags": "000111001000100001110011001000101100001100001110000111111100111110111110122111221122221221111121112222111211111111122221222222111121212122122222111111111111111111111", "positions_angstrom": [[5.39, 8.342, 5.751], [2.246, 3.444, 5.835], [2.34, 6.485, 7.819], [2.725, 9.157, 11.309], [8.93, 4.789, 10.613], [2.451, 8.713, 15.357], [1.194, 2.421, 5.117], [0.856, 8.887, 6.333], [7.86, 3.736, 9.787], [4.861, 2.137, 6.45], [2.404, 6.354, 6.19], [0.125, 1.775, 7.442], [9.042, 10.304, 10.553], [1.341, 10.381, 5.896], [5.27, 7.155, 8.067], [6.27, 3.005, 6.461], [5.158, 4.375, 8.31], [3.588, 3.505, 10.185], [1.317, 1.276, 11.179], [2.307, 6.33, 14.444], [3.773, 2.955, 5.542], [7.704, 4.504, 8.345], [4.682, 7.652, 14.861], [3.619, 4.312, 12.719], [3.962, 6.274, 5.821], [1.108, 8.76, 7.931], [2.444, 8.119, 10.075], [6.443, 4.4, 7.314], [5.823, 9.786, 6.365], [7.312, 9.922, 5.776], [6.639, 0.148, 10.091], [1.628, 7.661, 5.595], [4.477, 3.55, 13.905], [6.548, 1.333, 13.215], [0.986, 2.712, 8.422], [5.941, 8.342, 8.922], [6.418, 5.698, 6.322], [5.719, 9.681, 7.993], [1.48, 10.182, 11.454], [7.891, 1.556, 12.37], [4.353, 1.982, 8.001], [0.433, 1.247, 5.939], [5.031, 0.62, 5.891], [8.786, 10.09, 6.329], [8.931, 1.327, 11.161], [5.412, 8.419, 10.458], [3.074, 8.366, 12.715], [1.553, 7.498, 8.833], [9.752, 8.802, 6.066], [9.444, 0.815, 5.477], [1.853, 4.984, 5.5], [2.685, 3.732, 11.539], [0.062, 5.04, 10.197], [3.108, 7.706, 14.24], [10.365, 1.682, 11.755], [2.316, 2.221, 12.013], [5.496, 9.961, 11.035], [6.281, 3.162, 10.097], [0.121, 3.906, 9.07], [8.699, 10.322, 7.944], [7.571, 8.363, 9.156], [5.584, 2.598, 13.092], [6.77, 0.859, 14.733], [0.398, 6.537, 9.579], [1.469, 1.7, 9.609], [2.088, 3.343, 7.434], [1.321, 4.63, 11.22], [8.015, 9.929, 9.36], [4.821, 3.125, 9.227], [8.603, 2.291, 9.899], [3.913, 10.276, 10.979], [5.295, 6.881, 6.465], [6.574, 7.542, 20.189], [7.715, 0.588, 23.879], [7.387, 9.338, 22.065], [7.086, 5.801, 19.213], [7.114, 1.105, 16.836], [0.641, 7.717, 20.263], [10.156, 0.593, 23.828], [4.858, 9.344, 21.869], [3.442, 6.523, 17.03], [3.384, 5.762, 19.033], [1.025, 4.088, 22.354], [2.464, 4.087, 23.88], [4.906, 7.593, 23.827], [8.861, 5.838, 23.454], [7.131, 6.532, 17.165], [7.715, 4.088, 23.883], [2.138, 2.338, 22.066], [1.946, 2.416, 19.518], [3.263, 9.5, 19.872], [1.386, 5.792, 18.31], [1.317, 5.948, 16.192], [4.898, 9.269, 18.742], [2.465, 0.587, 23.88], [8.923, 1.544, 16.417], [4.815, 10.163, 15.996], [1.19, 0.34, 20.212], [7.387, 2.339, 22.067], [3.61, 5.837, 23.455], [3.61, 9.336, 23.454], [6.275, 4.09, 22.355], [8.894, 7.076, 18.926], [10.4, 5.845, 19.707], [6.777, 9.498, 19.571], [2.137, 9.338, 22.066], [3.554, 1.097, 19.727], [10.396, 7.372, 16.168], [8.794, 4.523, 19.533], [2.223, 2.549, 17.609], [3.555, 3.763, 19.639], [6.346, 4.033, 20.249], [7.34, 2.179, 18.598], [0.966, 4.124, 20.304], [8.799, 2.431, 19.856], [1.024, 0.588, 22.355], [8.861, 2.339, 23.456], [10.156, 4.093, 23.824], [10.11, 2.345, 21.87], [3.362, 7.47, 19.964], [7.716, 7.588, 23.88], [1.025, 7.588, 22.352], [8.86, 9.338, 23.455], [2.465, 7.587, 23.878], [10.109, 9.347, 21.868], [10.109, 5.847, 21.869], [5.214, 2.434, 19.46], [5.925, 10.345, 12.6], [6.07, 0.685, 20.31], [10.271, 9.515, 19.712], [2.137, 5.837, 22.066], [8.584, 7.987, 16.93], [6.275, 7.588, 22.354], [5.166, 1.985, 17.459], [6.274, 0.588, 22.354], [0.453, 4.256, 16.013], [7.388, 5.837, 22.068], [10.156, 7.593, 23.825], [2.347, 9.382, 18.035], [3.61, 2.337, 23.456], [4.86, 2.344, 21.872], [4.905, 4.092, 23.827], [4.906, 0.59, 23.826], [4.859, 5.847, 21.87], [5.225, 4.64, 14.833], [9.958, 9.381, 17.765], [7.741, 3.976, 15.931], [1.37, 0.805, 15.967], [7.668, 8.584, 15.291], [3.927, 8.682, 16.94], [8.637, 5.049, 14.084], [3.593, 2.576, 14.817], [8.641, 0.127, 19.987], [10.39, 2.202, 18.782], [5.27, 5.409, 18.325], [0.261, 2.357, 16.694], [0.988, 9.502, 16.467], [7.345, 9.727, 17.679], [9.246, 7.441, 12.392], [8.202, 4.503, 15.004], [3.444, 1.474, 16.353], [5.315, 5.892, 16.286], [8.116, 7.51, 12.597], [6.967, 7.598, 12.783], [6.027, 9.286, 14.611]]}, "structure_after_r2SCAN": {"cell_angstrom": [10.5, 10.5, 29.0], "elements": "O Si O Si O O O Si Si Si Si O O O O O O O Si O O O O O O O O Si Si O O O Si Si Si Si O O O O O Si O Si Si O O Si O O O Si Si Si O O Si O O O O O O O O O O Si Si O O Si O O O Hf Hf O O O O Hf Hf O O Hf O O O Hf Hf O Hf O O O O O O Hf Hf Hf O Hf Hf O O O O O O O O O Hf Hf Hf O O O O Hf Hf O O O Hf O O Hf O Hf Hf O Hf O O O O Hf O O O O O O O O O Sc O O O O O Sc Sc O O C Sc Sc C O Sc", "tags": "000111001000100001110011001000101100001100001110000111111100111110111110122111221122221221111121112222111211111111122221222222111121212122122222111111111111111111111", "positions_angstrom": [[5.39, 8.342, 5.751], [2.246, 3.444, 5.835], [2.34, 6.485, 7.819], [2.735, 9.266, 11.168], [8.91, 4.803, 10.591], [2.229, 8.746, 15.086], [1.194, 2.421, 5.117], [0.856, 8.887, 6.333], [7.851, 3.736, 9.78], [4.861, 2.137, 6.45], [2.404, 6.354, 6.19], [0.125, 1.775, 7.442], [9.039, 10.31, 10.55], [1.341, 10.381, 5.896], [5.27, 7.155, 8.067], [6.27, 3.005, 6.461], [5.158, 4.375, 8.31], [3.544, 3.499, 10.11], [1.31, 1.34, 11.179], [2.22, 6.414, 14.09], [3.773, 2.955, 5.542], [7.704, 4.504, 8.345], [4.562, 7.772, 14.676], [3.632, 4.486, 12.53], [3.962, 6.274, 5.821], [1.108, 8.76, 7.931], [2.45, 8.149, 10.025], [6.443, 4.4, 7.314], [5.823, 9.786, 6.365], [7.312, 9.922, 5.776], [6.652, 0.205, 10.009], [1.628, 7.661, 5.595], [4.49, 3.714, 13.694], [6.458, 1.474, 13.046], [0.986, 2.712, 8.422], [5.941, 8.342, 8.922], [6.418, 5.698, 6.322], [5.719, 9.681, 7.993], [1.481, 10.248, 11.42], [7.875, 1.582, 12.319], [4.353, 1.982, 8.001], [0.433, 1.247, 5.939], [5.031, 0.62, 5.891], [8.786, 10.09, 6.329], [8.931, 1.343, 11.133], [5.389, 8.486, 10.44], [3.175, 8.525, 12.55], [1.553, 7.498, 8.833], [9.752, 8.802, 6.066], [9.444, 0.815, 5.477], [1.853, 4.984, 5.5], [2.658, 3.804, 11.46], [0.032, 5.064, 10.17], [3.015, 7.794, 14.015], [10.35, 1.717, 11.75], [2.299, 2.308, 11.994], [5.448, 10.062, 10.896], [6.275, 3.15, 10.073], [0.121, 3.906, 9.07], [8.699, 10.322, 7.944], [7.567, 8.368, 9.156], [5.591, 2.79, 12.844], [6.534, 1.035, 14.58], [0.374, 6.556, 9.542], [1.464, 1.711, 9.603], [2.088, 3.343, 7.434], [1.291, 4.681, 11.177], [8.016, 9.934, 9.353], [4.813, 3.121, 9.212], [8.61, 2.301, 9.866], [3.878, 10.39, 10.72], [5.295, 6.881, 6.465], [6.34, 7.828, 19.818], [7.469, 0.873, 23.485], [7.141, 9.623, 21.671], [6.87, 6.072, 18.9], [7.048, 1.399, 16.576], [0.451, 8.002, 19.879], [9.91, 0.878, 23.434], [4.612, 9.629, 21.475], [3.215, 6.676, 16.689], [3.145, 6.001, 18.679], [0.779, 4.373, 21.96], [2.218, 4.372, 23.486], [4.659, 7.877, 23.433], [8.615, 6.123, 23.06], [6.97, 6.722, 16.856], [7.469, 4.373, 23.489], [1.892, 2.623, 21.672], [1.734, 2.671, 19.132], [3.002, 9.788, 19.539], [1.14, 6.045, 17.926], [1.125, 6.174, 15.818], [4.662, 9.56, 18.416], [2.219, 0.872, 23.486], [8.838, 1.728, 16.049], [4.438, 10.3, 15.691], [0.947, 0.606, 19.819], [7.141, 2.624, 21.673], [3.364, 6.122, 23.061], [3.364, 9.621, 23.06], [6.029, 4.374, 21.961], [8.685, 7.414, 18.605], [10.18, 6.141, 19.325], [6.542, 9.766, 19.189], [1.891, 9.623, 21.672], [3.335, 1.35, 19.361], [10.156, 7.546, 15.78], [8.587, 4.821, 19.173], [2.044, 2.754, 17.23], [3.339, 4.004, 19.246], [6.114, 4.321, 19.877], [7.19, 2.52, 18.267], [0.734, 4.397, 19.912], [8.672, 2.735, 19.493], [0.778, 0.873, 21.961], [8.615, 2.623, 23.062], [9.91, 4.378, 23.43], [9.864, 2.63, 21.476], [3.141, 7.746, 19.527], [7.47, 7.873, 23.486], [0.779, 7.873, 21.958], [8.614, 9.623, 23.061], [2.219, 7.871, 23.484], [9.863, 9.632, 21.474], [9.862, 6.132, 21.475], [5.015, 2.695, 19.098], [5.789, 10.508, 12.449], [5.868, 0.963, 19.917], [10.037, 9.771, 19.296], [1.891, 6.122, 21.672], [8.392, 8.196, 16.563], [6.028, 7.873, 21.96], [5.009, 2.181, 17.136], [6.028, 0.872, 21.96], [0.29, 4.483, 15.598], [7.142, 6.122, 21.674], [9.91, 7.878, 23.431], [2.086, 9.657, 17.688], [3.364, 2.622, 23.062], [4.614, 2.629, 21.478], [4.659, 4.377, 23.433], [4.66, 0.874, 23.432], [4.612, 6.132, 21.476], [5.248, 4.793, 14.605], [9.751, 9.626, 17.34], [7.686, 4.154, 15.752], [1.249, 1.004, 15.542], [7.447, 8.73, 14.93], [3.655, 8.826, 16.728], [8.314, 5.055, 13.708], [3.581, 2.728, 14.542], [8.437, 0.408, 19.572], [10.206, 2.489, 18.366], [5.054, 5.714, 18.022], [0.158, 2.581, 16.26], [0.782, 9.732, 16.055], [7.12, 9.977, 17.297], [9.841, 7.418, 12.378], [8.008, 4.603, 14.727], [3.305, 1.607, 16.056], [5.17, 6.117, 15.998], [8.692, 7.567, 12.289], [7.545, 7.722, 12.183], [5.774, 9.498, 14.434]]}, "run_times": ["melt and quench of 2 cells with the learned potential PET-MAD, 64 runs (165 atoms): 2,082 to 5,912 s each on 4 vCPUs (AMD EPYC, Intel Xeon).", "r²SCAN relaxation, 128 runs (165 atoms): 123 to 1,053 s each on 16 vCPUs (AMD EPYC, Intel Xeon).", "HSE06 single point, 4 runs (165 atoms): 531 to 640 s each on 16 vCPUs (AMD EPYC, Intel Xeon)."]}